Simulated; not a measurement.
{"series": "adsorption of a growth species, as the reaction changes (crystal: GaAs; face: (110); cover: none)", "what_changes": "the reaction", "about": "These values are gathered from the members' own records, and the series may have further members that aren't given here. A pair of members is compared in the methods that have both. The methods disagree on it if two put it in opposite orders, each by more than any stated margin, and it's otherwise too close to tell if one is within that margin. Signs are counted likewise. A percentage is null where the mean size is within the margin. Agreement between methods doesn't show that they're right.", "quantities": [{"quantity": "the adsorption energy, in eV", "methods_and_checks": ["Plane-wave PAW DFT on slabs in the DFT code, with no zero-point terms. A learned potential proposed the structures, r²SCAN+rVV10 converged them, and any other method is a single point on those. This sort of step hasn't been checked against measurements. Where 17 of our saddles' energies from the gas were set against experiments, mostly for small molecules on silicon and metals, r²SCAN+rVV10 was off by 0.38 eV on average (70% of their mean size), and too low in 16. On the same structures the error was 0.30 eV (55%) in rev-vdW-DF2, 0.28 eV (51%) in RPBE. RPBE has no dispersion term, so can put a state that dispersion binds, as it does a large adsorbed molecule, far too high. The methods' agreement is therefore also counted without it."], "members": [{"member": "As₂(g) → As₂*", "note": "Its own record lists a doubt. It opens a bond of the surface's as it binds.", "r²SCAN+rVV10": -1.37, "HSE06-D3(BJ)": -1.74, "rev-vdW-DF2": -1.31, "RPBE": -0.63, "ωB97M-V": -1.01}, {"member": "As₄(g) → As₄*", "r²SCAN+rVV10": -0.72, "HSE06-D3(BJ)": -1.15, "rev-vdW-DF2": -0.68, "RPBE": 0.17, "ωB97M-V": -0.75}, {"member": "GaCH₃(g) → GaCH₃*", "r²SCAN+rVV10": -1.92, "HSE06-D3(BJ)": -1.96, "rev-vdW-DF2": -1.63, "RPBE": -1.17, "ωB97M-V": -1.56}, {"member": "GaCl(g) → GaCl*", "r²SCAN+rVV10": -1.44, "HSE06-D3(BJ)": -1.53, "rev-vdW-DF2": -1.15, "RPBE": -0.45, "ωB97M-V": -1.16}, {"member": "InCH₃(g) → InCH₃*", "r²SCAN+rVV10": -1.94, "HSE06-D3(BJ)": -2.01, "rev-vdW-DF2": -1.62, "RPBE": -1.09, "ωB97M-V": -1.7}, {"member": "InCl(g) → InCl*", "r²SCAN+rVV10": -1.61, "HSE06-D3(BJ)": -1.73, "rev-vdW-DF2": -1.3, "RPBE": -0.51, "ωB97M-V": -1.42}, {"member": "P₂(g) → P₂*", "r²SCAN+rVV10": -1.05, "HSE06-D3(BJ)": -1.29, "rev-vdW-DF2": -0.92, "RPBE": -0.35, "ωB97M-V": -0.62}, {"member": "Sb₂(g) → Sb₂*", "note": "Its own record lists a doubt. It opens a bond of the surface's as it binds.", "r²SCAN+rVV10": -1.95, "HSE06-D3(BJ)": -2.46, "rev-vdW-DF2": -1.83, "RPBE": -1.05, "ωB97M-V": -1.84}], "agreement": {"margin": 0.03, "all methods but RPBE": {"on_each_member's_sign": {"agree": 8, "disagree": 0}, "on_each_pair's_order": {"agree": 22, "disagree": 2, "too_close_to_tell": 4}}, "all methods": {"on_each_member's_sign": {"agree": 7, "disagree": 1}, "on_each_pair's_order": {"agree": 22, "disagree": 6}}, "HSE06-D3(BJ) against r²SCAN+rVV10": {"on_each_member's_sign": {"agree": 8, "disagree": 0}, "on_each_pair's_order": {"agree": 23, "disagree": 1, "too_close_to_tell": 4}, "mean_difference": -0.234, "mean_absolute_difference_as_percent_of_the_mean_size": 15.6, "mean_absolute_difference_in_changes_between_members_as_percent_of_their_mean_size": 40.7}, "rev-vdW-DF2 against r²SCAN+rVV10": {"on_each_member's_sign": {"agree": 8, "disagree": 0}, "on_each_pair's_order": {"agree": 23, "disagree": 1, "too_close_to_tell": 4}, "mean_difference": 0.195, "mean_absolute_difference_as_percent_of_the_mean_size": 13.0, "mean_absolute_difference_in_changes_between_members_as_percent_of_their_mean_size": 26.1}, "ωB97M-V against r²SCAN+rVV10": {"on_each_member's_sign": {"agree": 8, "disagree": 0}, "on_each_pair's_order": {"agree": 24, "disagree": 1, "too_close_to_tell": 3}, "mean_difference": 0.242, "mean_absolute_difference_as_percent_of_the_mean_size": 16.7, "mean_absolute_difference_in_changes_between_members_as_percent_of_their_mean_size": 33.7}, "RPBE against r²SCAN+rVV10": {"on_each_member's_sign": {"agree": 7, "disagree": 1}, "on_each_pair's_order": {"agree": 23, "disagree": 2, "too_close_to_tell": 3}, "mean_difference": 0.865, "mean_absolute_difference_as_percent_of_the_mean_size": 57.7, "mean_absolute_difference_in_changes_between_members_as_percent_of_their_mean_size": 30.5}}}]}